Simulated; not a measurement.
{"formula": "LiCaMoF6", "space_group": "P4_2nm", "property": "relaxed structure and formation energy", "method": {"name": "r²SCAN+U (U = 2.7 eV on Mo)", "program": "dft", "known_error": "On oxides and halides with a U in our tests, it missed measured formation enthalpies by 0.03 eV per atom and volumes by 1% on average. Its competing phases and elements may have used any of our builds. Put on one zero, their energies agreed within 0.13 meV per atom in nine of ten, but about one magnetic run in fifty ended in another state."}, "notes": ["A learned potential took the relaxation's first steps, and DFT finished it. No distortion of lower symmetry was looked for, except any that an order of spins or orbitals brings, so the crystal may be unstable against one.", "The hull is built from a list of measured and predicted phases of these elements, in the same method. Most of those were relaxed by a learned potential and then loosely by DFT, which in a few left the potential's cell as it was.", "The energies of the metals with a U, and of O₂, F₂ and Cl₂, each have a shift that is fitted to measured formation enthalpies.", "In our tests on fluorides of Cr and Co, the method favoured the metal's higher valence by about 0.2 eV per metal atom, which bears on the energy above the hull.", "A label such as F1 counts that element's sites, in the structure's order.", "The formation energy is relative to bcc Li, fcc Ca, Mo's fitted energy and F₂'s fitted energy.", "Our list of phases has no other structure of this formula, so none was compared.", "The gap in r²SCAN+U may be too narrow, but a U on Mo or W can also open a gap in a crystal that is really a metal.", "r²SCAN+U can choose the wrong magnetic order, or give one to a crystal that really has none."], "caution": "Some of these results are doubtful; see the notes after them.", "values": {"formation_energy_eV_per_atom": -3.345, "energy_above_hull_meV_per_atom": 24, "band_gap_eV": 4.83, "gap_is_direct": false, "least_direct_gap_eV": 4.97, "density_g_per_cm3": 3.54, "volume_Å3_per_atom": 13.38, "magnetic_order": "ferromagnetic", "kind_of_order_is_decided_in_this_method": false, "net_moment_μB_per_formula_unit": 3.0, "dimensions_of_bonding": 3, "is_polar": true, "nearest_neighbours_Å": {"Mo–F": 2.07, "Li–F": 2.09, "Ca–F": 2.21}, "neighbours": {"Li": "6 F (2 at 2.09, 2 at 2.10 and 2 at 2.12 Å) [LiF₆ octahedron, angles 74 to 101°]", "Ca": "6 F (2 at 2.21, 2 at 2.23 and 2 at 2.26 Å) [CaF₆ octahedron, angles 76 to 103°]", "Mo": "6 F at 2.07 Å [MoF₆ octahedron, angles 76 to 100°]", "F1": "1 Mo at 2.07 Å, 1 Li at 2.12 Å and 1 Ca at 2.21 Å", "F2": "1 Mo at 2.07 Å, 1 Li at 2.09 Å and 1 Ca at 2.26 Å", "F3": "1 Mo at 2.07 Å, 1 Li at 2.10 Å and 1 Ca at 2.23 Å"}, "shortest_distances_of_other_pairs_Å": {"Li–Ca": 3.28, "Ca–Mo": 3.32, "Li–Mo": 3.33}, "lowest_mixture_of_other_formulas": [{"formula": "MoF3", "space_group": "R-3c", "share_of_atoms": 0.444, "formation_energy_eV_per_atom": -2.795, "structure_is_from": "the Materials Project"}, {"formula": "CaF2", "space_group": "Fm-3m", "share_of_atoms": 0.333, "formation_energy_eV_per_atom": -4.259, "structure_is_from": "the Materials Project"}, {"formula": "LiF", "space_group": "Fm-3m", "share_of_atoms": 0.222, "formation_energy_eV_per_atom": -3.182, "structure_is_from": "the Materials Project"}], "energy_above_that_mixture_meV_per_atom": 24}, "structure": {"cell": {"a": 4.926, "c": 9.927}, "sites": [["Li", "2a", 0, 0, 0], ["Ca", "2a", 0, 0, 0.3305], ["Mo", "2a", 0, 0, 0.6645], ["F", "4c", 0.1822, 0.1822, 0.8294], ["F", "4c", 0.2001, 0.2001, 0.5098], ["F", "4c", 0.2032, 0.2032, 0.1563]], "relaxed_in": "r²SCAN+U (U = 2.7 eV on Mo)", "before_relaxation": {"source": "a calculated one from the Alexandria database", "space_group": "P4_2nm", "cell": {"a": 5.02, "c": 10.088}, "sites": [["Li", "2a", 0, 0, 0], ["Ca", "2a", 0, 0, 0.3308], ["Mo", "2a", 0, 0, 0.6649], ["F", "4c", 0.1838, 0.1838, 0.829], ["F", "4c", 0.1991, 0.1991, 0.5092], ["F", "4c", 0.2033, 0.2033, 0.1583]]}}, "notes_on_the_results": {"notes": ["The lowest orders that were compared lie within 1 meV per magnetic atom of each other, so in this method the crystal would order only below about 10 K, if at all, unless other pairs of spins couple more strongly.", "Through its 6 F, Li shares edges with 1 Ca and 1 Mo, and corners with 4 Ca and 4 Mo. Through its 6 F, Ca shares edges with 1 Li and 1 Mo, and corners with 4 Li and 4 Mo. Through its 6 F, Mo shares edges with 1 Li and 1 Ca, and corners with 4 Li and 4 Ca.", "The magnetic order is undecided, since the lowest states are too close to rank with confidence.", "Occupations of the d shells' natural orbitals, out of 1 for each spin, with U = 2.7 eV on Mo: Mo, majority 0.99, 0.98 × 2, 0.23 × 2 and minority 0.20 × 2, 0.09, 0.08 × 2.", "The band gap runs from the top of the valence bands at Γ in the majority spin to the bottom of the conduction bands at Γ in the other. The least direct gap within one spin lies at Γ."]}, "run_times": {"relaxation_and_ground_state": ["The learned potential PET-MAD, first guess at the structure, which DFT may not use (18 atoms): 11 s on 4 vCPUs (AMD EPYC).", "r²SCAN+U single point, 10 runs: from 9 s (18 atoms, 32 k-points, light settings) to 50 s (36 atoms, 16 k-points, spin-polarised, light settings) on 4 vCPUs, summing to 3.8 min.", "r²SCAN+U single point, 3 runs (spin-polarised): from 12 s (36 atoms, 16 k-points, light settings) to 33 s (18 atoms, 192 k-points) on 16 vCPUs (Intel Xeon), summing to 57 s.", "r²SCAN+U relaxation (18 atoms, 75 k-points, spin-polarised, 6 steps): 16 s on 16 vCPUs (AMD EPYC).", "r²SCAN+U single point with band energies, 2 runs (18 atoms, 192 k-points, spin-polarised): 19 s (bands at 3 k-points) and 46 s (bands at 45 k-points) on 16 vCPUs (Intel Xeon).", "Together these used 53 vCPU-minutes."]}}